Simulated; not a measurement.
{"formula": "In2TiTa2Se6", "space_group": "C2/m", "property": "plasma frequency and Fermi velocity", "method": {"name": "r²SCAN+rVV10", "program": "The DFT code and BoltzTraP2 26.3.1", "known_error": "In our tests on 28 metals, its plasma frequencies missed the measured ones by 13% in the median and were mostly too high, most of all in the magnets Fe and FeSn, at 1.7 and 2.6 times the measured."}, "notes": ["BoltzTraP2 interpolated the bands from 1573 irreducible k-points. The sums over the Fermi surface are at 300 K, without spin–orbit coupling. The plasma frequency is Drude's, unscreened. All electrons are taken to have one mean free path λ, which isn't calculated. Correlations that make electrons heavier are left out."], "structure": {"cell": {"a": 6.124, "b": 10.742, "c": 8.592, "beta": 104.16}, "sites": [["In", "4g", 0, 0.2741, 0], ["Ti", "2c", 0, 0, 0.5], ["Ta", "4h", 0, 0.3663, 0.5], ["Se", "4i", 0.3873, 0, 0.7139], ["Se", "8j", 0.1034, 0.1706, 0.3241]], "relaxed_in": "r²SCAN+rVV10", "starting_structure": "a calculated one from the Alexandria database"}, "values": {"plasma_frequency_eV": 2.12, "rms_fermi_velocity_1e5_m_per_s": 3.7, "resistivity_times_mean_free_path_1e-16_ohm_m2": 44.3, "lowest_plasma_frequency_eV": 1.29, "highest_plasma_frequency_eV": 3.07, "resistivity_times_mean_free_path_along_best_axis_1e-16_ohm_m2": 24.4, "resistivity_times_mean_free_path_along_worst_axis_1e-16_ohm_m2": 90.4}, "ground_state": {"method": "r²SCAN+rVV10", "program": "dft", "energy_above_hull_meV_per_atom": 115, "magnetic_order": "none"}, "notes_on_the_results": {"notes": ["The plasma frequency is 3.07 eV at 4° from a, 1.55 at 4° from the normal to the ab plane and 1.29 along b, with a root mean square of 2.12. On their own k-mesh, these sums have 0.31 states per eV and atom at the Fermi level.", "The resistivity times λ is 24.4 × 10⁻¹⁶ Ω m² at 6° from a, 63.4 at 6° from the normal to the ab plane and 90.4 along b, with a harmonic mean of 44.3."]}, "run_times": {"this_property": ["r²SCAN+rVV10 single point with band energies, 8 runs (11 atoms, 180 k-points): from 18 s (bands at 93 k-points) to 66 s (bands at 320 k-points) on 16 vCPUs, summing to 5.7 min.", "BoltzTraP2, band interpolation and Boltzmann transport, 4 runs (11 atoms): from 3 s (4 bands, 93 irreducible k-points) to 14 s (4 bands, 1,573 irreducible k-points) on 4 vCPUs (AMD EPYC), summing to 26 s.", "Together these used 93 vCPU-minutes."]}}